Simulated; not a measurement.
{"formula": "SrNb2O4", "space_group": "Pbcm", "property": "point defect", "of": {"defect": "Cl on O's site", "site": ["O", "4d", 0.4876, 0.6461, 0.25]}, "method": {"name": "DD-RSH-CAM supercell at one k-point, with the atoms held where r²SCAN left them after a search in PBEsol, and corrected for its size", "program": "VASP 6.6.1, with our DFT code for the band gap and the permittivities, and pydefect 0.10.1 for the correction", "known_error": "Seventeen donors' levels were 0.19 eV from measured ones on average, but the six deeper than 0.1 eV were 0.4 off and the worst 1.7."}, "notes": ["VASP then ran DD-RSH-CAM on six of the defect's structures and on the perfect cell, with the atoms held. Those are the states that were stable in r²SCAN or might become so, and the hybrid hasn't tested any other charge. The valence-band top is the perfect cell's highest level, moved by r²SCAN's step from its k-point to the true top, and the gap of 2.1 eV is DD-RSH-CAM's by our DFT code. DD-RSH-CAM's share of exact exchange falls from 100% at short range to 13% at long range, which is the inverse of the crystal's electronic permittivity, and is half way between at 0.3 Å. Where a band edge is made of d levels whose shell isn't full, DD-RSH-CAM's gap can be far too wide: by 1 to 3 eV in the monoxides from MnO to NiO (Liu et al., 2020, J. Phys.: Condens. Matter 32, 015502). In our tests it is 0.7 eV too wide in TiO₂, whose shell is empty, and in LiCoO₂, whose cobalt has no moment, it is 6.5 eV where HSE06 gives 4.2.", "The study in r²SCAN has these doubts. A charge more negative than −1 would be unusual for this defect, and isn't counted. Its last electrons may be trapped on the host's atoms beside it. Whether a charge more negative than −1 is stable isn't known, since that turns on an energy that this method can't give. The hybrid ran only on its structures, so a level beside a charge of −2 isn't settled here either.", "Only the nearest neighbours are listed, so longer bonds may be left out.", "The remaining notes are on the crystal's structure and ground state.", "The gap in r²SCAN is typically 20 to 30% too narrow, by our tests."], "caution": "Some of these results are doubtful; see the notes after them.", "structure": {"cell": {"a": 5.092, "b": 12.537, "c": 5.879}, "sites": [["Sr", "4d", 0.1987, 0.0036, 0.25], ["Nb", "4c", 0.3454, 0.25, 0], ["Nb", "4d", 0.1572, 0.7472, 0.25], ["O", "4d", 0.4876, 0.6461, 0.25], ["O", "4d", 0.4886, 0.8507, 0.25], ["O", "8e", 0.0093, 0.1445, 0.5044]], "relaxed_in": "r²SCAN", "starting_structure": "a calculated one from the Materials Project"}, "values": {"host_band_gap_eV": 2.06, "stable_charges": [1, 0, -1], "further_charges_may_be_stable": true, "transition_levels": [{"charges": "+1/0", "above_valence_band_eV": 0.9, "below_conduction_band_eV": 1.15}, {"charges": "0/-1", "above_valence_band_eV": 1.06, "below_conduction_band_eV": 0.99}]}, "ground_state": {"method": "r²SCAN", "program": "our DFT code", "energy_above_hull_meV_per_atom": 0, "magnetic_order": "none"}, "notes_on_the_results": {"notes": ["Charges from +1 to −3 were calculated, in a supercell of 112 atoms whose images lie 11.8 Å apart. There, at one mean-value k-point, away from Γ, VASP relaxed 19 defect structures with PBEsol, and then, with r²SCAN, the best at each charge that the defect held. A relaxation stops, often at its first step in the second functional, once it is predicted to gain under 4 meV more in the first or 8 meV in the second, and that gain is counted. One that runs out of steps may have up to 50 meV left. The size correction (after Kumagai and Oba) uses a static permittivity of 8.0 to 14.1 by axis. Of three sites it is on the one that is lowest at a charge of +1, by 0.05 and 0.45 eV in PBEsol. Its other charges were started only there, and on another site its levels may differ.", "As the Fermi level rises through the gap, the defect's charge goes from +1 to 0, then −1. (+1/0) lies 0.90 eV above the valence-band top and 1.15 eV below the conduction-band bottom. (0/−1) lies 1.06 eV above the valence-band top and 0.99 eV below the conduction-band bottom.", "Counting from the valence-band top, the study from r²SCAN's energies, in HSE06's gap of 1.9 eV, has (+1/0) unsettled at 0.52 eV; (0/−1) at 0.88 eV; (−1/−2) at 1.83 eV. That puts (0/−1) 1.01 eV and (−1/−2) 0.06 eV below HSE06's conduction-band bottom. That study's energy at a charge of 0 isn't plain r²SCAN's, whose self-interaction tends to spread a carrier. The trapped hole's energy is taken from its orbital, as calculated in the same structure without that carrier. Not all of that study's levels are settled.", "At a charge of +1, it has 3 Nb at 2.46 to 2.64 Å, 1 Sr at 2.66 Å and 2 O at 2.88 Å, where O had 3 Nb at 2.11 to 2.14 Å, 1 Sr at 2.40 Å and 3 O at 2.57 to 2.94 Å (of which 1 O is now 3.14 Å away), and lies 0.6 Å off the site. At a charge of 0, with one unpaired electron and 58% of the atoms' spin on two Nb, it has 1 Nb at 2.59 Å, 4 Sr at 2.68 to 3.09 Å and 3 O at 2.75 Å, where O had 3 Nb at 2.11 to 2.14 Å, 1 Sr at 2.40 Å and 3 O at 2.57 to 2.94 Å (of which 2 Nb are now 3.26 Å away and 1 O is now 3.77 Å away), and lies 1.3 Å off the site. At a charge of −1, it has 4 Sr at 2.66 to 3.00 Å, 5 O at 2.66 to 3.18 Å and 1 Nb at 2.68 Å, where O had 3 Nb at 2.11 to 2.14 Å, 1 Sr at 2.40 Å and 1 O at 2.57 Å (of which 2 Nb are now 3.48 Å away and 1 O is now 4.02 Å away), and lies 1.6 Å off the site.", "With self-interaction taken out, the study in r²SCAN traps a hole 0.88 eV from the valence-band top, at a charge of 0. Methods can differ by half an eV or more on such a carrier, even on one structure.", "The charge 0 is stable by only 0.08 eV, which is within this method's error, so it may not be stable at all."]}, "run_times": {"this_property": ["Our DFT code, r²SCAN DFPT permittivity and Born charges with their ground state (28 atoms, 48 k-points, further k-points of its own for the field's response): 58 s on 16 vCPUs (AMD EPYC).", "Our DFT code, RPA@r²SCAN dielectric matrix at one q-point with its ground state (28 atoms, 2 k-points, 1,565 empty bands, 150 eV screening cutoff): 53 s on 16 vCPUs (AMD EPYC).", "Our DFT code, DD-RSH-CAM single point (28 atoms, 64 k-points): 3.8 min on 32 vCPUs (AMD EPYC).", "Our DFT code, DD-RSH-CAM's screened stand-in single point with band energies (28 atoms, 64 k-points, bands at 3 k-points): 3.8 min on 32 vCPUs (AMD EPYC).", "Our DFT code, r²SCAN single point (28 atoms, 24 k-points): 16 s on 4 vCPUs (Intel Xeon 6975P-C).", "Our DFT code, HSE06 single point with band energies (28 atoms, 64 k-points, bands at 3 k-points): 2.8 min on 32 vCPUs (AMD EPYC).", "Our DFT code, r²SCAN single point with band energies (28 atoms, 64 k-points, bands at 4 k-points): 27 s on 4 vCPUs (AMD EPYC).", "Our DFT code, r²SCAN DFPT Γ-point phonons, permittivity and Born charges with their ground state (28 atoms, 48 k-points, further k-points of its own for the field's response): 2.4 min on 16 vCPUs (AMD EPYC).", "pydefect, finite-size charge corrections, 48 runs: 2 to 4 s each on 4 vCPUs, summing to 2.2 min.", "Its runs, timed or not, include those on the perfect crystal, and the semilocal search for the defect's structures."]}}